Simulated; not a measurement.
{"formula": "PbPdIO6", "space_group": "C2", "property": "electric field gradients and quadrupole couplings", "method": {"name": "r²SCAN", "program": "dft", "known_error": "In our tests on 74 crystals, none a known magnet or with a U, 83 quadrupole couplings lay typically 10% from the measured ones, but small ones can be far off, and in four salts with nearly degenerate d orbitals Fe's Mössbauer splittings were mostly 1.6 to 3 times too large."}, "notes": ["The gradients are for atoms at rest. Vzz is the tensor's principal value of largest size. A coupling is the size of eQVzz/h, for the isotope's tabulated quadrupole moment Q (Stone, IAEA, INDC(NDS)-0833, 2021). A site's number counts its element's sites in the structure's order.", "Spin–orbit coupling is left out, which can move the gradients at and beside Pb and I. In our tests it moved some heavy elements' by next to nothing, and Bi's in Bi₂Se₃ by over half.", "We haven't compared a gradient at Pb with measurement, so the known error doesn't cover it.", "The gradients are those of the magnetic state, whose order, uneven filling of the orbitals or slight distortion can give a site a gradient or an asymmetry that the structure's symmetry forbids. Where it makes a site's atoms differ, the largest is given. An NQR line leaves out the hyperfine field of that order, which would split it.", "The remaining notes are on the crystal's structure and ground state.", "r²SCAN can choose the wrong magnetic order, or give one to a crystal that really has none."], "caution": "Some of these results are doubtful; see the notes after them.", "structure": {"cell": {"a": 5.407, "b": 9.047, "c": 5.339, "beta": 91.32}, "sites": [["Pb", "2a", 0, 0, 0], ["Pd", "2b", 0, 0.6672, 0.5], ["I", "2b", 0, 0.3328, 0.5], ["O", "4c", 0.1262, 0.4941, 0.7009], ["O", "4c", 0.1543, 0.198, 0.7168], ["O", "4c", 0.2037, 0.8248, 0.6902]], "relaxed_in": "r²SCAN", "starting_structure": "a calculated one from the Alexandria database"}, "values": {"sites": {"Pb": {"Vzz_1e21_V_per_m2": -10.8, "asymmetry": 0.48}, "Pd": {"Vzz_1e21_V_per_m2": null}, "I": {"Vzz_1e21_V_per_m2": 3.25, "asymmetry": 0.29, "Vzz_axis": "at 61° to its shortest bond (to O)", "isotope": "127I", "quadrupole_coupling_size_MHz": 54.1, "highest_NQR_line_MHz": 16.0}, "O1": {"Vzz_1e21_V_per_m2": -14.1, "asymmetry": 0.69, "isotope": "17O", "quadrupole_coupling_size_MHz": 8.7, "highest_NQR_line_MHz": 2.42}, "O2": {"Vzz_1e21_V_per_m2": 13.7, "asymmetry": 0.59, "isotope": "17O", "quadrupole_coupling_size_MHz": 8.48, "highest_NQR_line_MHz": 2.4}, "O3": {"Vzz_1e21_V_per_m2": -13.9, "asymmetry": 0.84, "isotope": "17O", "quadrupole_coupling_size_MHz": 8.6, "highest_NQR_line_MHz": 2.34}}}, "ground_state": {"method": "r²SCAN", "program": "dft", "energy_above_hull_meV_per_atom": 32, "magnetic_order": "antiferromagnetic"}, "notes_on_the_results": {"notes": ["In 10²¹ V/m², Vzz comes out as −10.7 (asymmetry 0.17) at Pd. That isn't given as a value, since it's what is left of large parts that cancel, on which our codes have disagreed.", "By Löwdin's projections, I's p orbital along the axis of Vzz holds 0.83 electrons, and the two across it 0.84 each on average. These counts move charge from anions to cations, so they compare only between sites with like neighbours, and to about 0.03 electron. In our tests an imbalance of under 0.2 electron followed the gradient poorly.", "Where the asymmetry is near 1, Vzz's sign and axis say little.", "The remaining notes are on the crystal's structure and ground state.", "Without a U, the gap in r²SCAN of a compound with moments on an open d shell can be several times too narrow."]}, "run_times": {"this_property": ["r²SCAN single point with electric field gradients (18 atoms, 144 k-points, spin-polarised): 50 s on 16 vCPUs (Intel Xeon).", "r²SCAN single point (18 atoms, 144 k-points, spin-polarised): 68 s on 16 vCPUs (Intel Xeon).", "Together these used 31 vCPU-minutes."]}}